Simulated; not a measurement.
{"formula": "Ca5Ga", "space_group": "P4/mmm", "property": "Bader charges", "method": {"name": "r²SCAN, with Bader's analysis of the density", "program": "our DFT code", "known_error": "In our tests on over 100 crystals, our DFT code's and VASP's mean charges of an element differed by 0.01 e in the median, and by about 0.3 e at most, in perchlorates, where our DFT code's match a calculation with all the electrons."}, "notes": ["Sites are numbered by element in the order of the structure's list, and are given only where an element's atoms differ by 0.05 e or more.", "A Bader charge is not an oxidation state: in a salt it's usually smaller, and in an alloy it also counts how the atoms share the space.", "Our own script averages the atoms' charges, and gives any maximum of the density on a bond between two like atoms of a non-metal or metalloid to those atoms.", "Electrons between the atoms, as in an electride, count as an atom's unless the density has a maximum there."], "values": {"mean_charges_e": {"Ca": 0.42, "Ga": -2.09}, "charges_of_unlike_sites_e": {"Ca1": 0.1, "Ca2": 1.19, "Ca3": -0.19}, "mean_basin_volumes_Å3": {"Ca": 34.0, "Ga": 48.1}}, "structure": {"cell": {"a": 3.771, "c": 15.348}, "sites": [["Ca", "1a", 0, 0, 0], ["Ca", "2g", 0, 0, 0.3863], ["Ca", "2h", 0.5, 0.5, 0.191], ["Ga", "1d", 0.5, 0.5, 0.5]], "relaxed_in": "r²SCAN", "starting_structure": "a calculated one from the Alexandria database"}, "ground_state": {"method": "r²SCAN", "program": "our DFT code", "energy_above_hull_meV_per_atom": 50, "magnetic_order": "none"}, "run_times": {"this_property": ["Our DFT code, r²SCAN single point with Bader charges (6 atoms, 392 k-points): 18 s on 4 vCPUs (AMD EPYC)."]}}